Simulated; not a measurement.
{"formula": "Ca2Au17", "space_group": "R-3m", "property": "Bader charges", "method": {"name": "r²SCAN, with Bader's analysis of the density", "program": "our DFT code", "known_error": "In our tests on over 100 crystals, our DFT code's and VASP's mean charges of an element differed by 0.01 e in the median, and by about 0.3 e at most, in perchlorates, where our DFT code's match a calculation with all the electrons."}, "notes": ["Sites are numbered by element in the order of the structure's list, and are given only where an element's atoms differ by 0.05 e or more.", "A Bader charge is not an oxidation state: in a salt it's usually smaller, and in an alloy it also counts how the atoms share the space.", "Our own script averages the atoms' charges, and gives any maximum of the density on a bond between two like atoms of a non-metal or metalloid to those atoms.", "Electrons between the atoms, as in an electride, count as an atom's unless the density has a maximum there.", "The values leave out spin–orbit coupling."], "values": {"mean_charges_e": {"Ca": 1.55, "Au": -0.18}, "charges_of_unlike_sites_e": {"Au1": -0.16, "Au2": -0.11, "Au3": -0.22, "Au4": -0.19}, "mean_basin_volumes_Å3": {"Ca": 14.6, "Au": 20.2}}, "structure": {"cell": {"a": 9.614, "c": 13.96}, "sites": [["Ca", "6c", 0, 0, 0.3385], ["Au", "6c", 0, 0, 0.1031], ["Au", "9d", 0.5, 0, 0.5], ["Au", "18f", 0.3153, 0, 0], ["Au", "18h", 0.1642, 0.8358, 0.4904]], "relaxed_in": "r²SCAN", "starting_structure": "a calculated one from the Alexandria database"}, "ground_state": {"method": "r²SCAN", "program": "our DFT code", "energy_above_hull_meV_per_atom": 22, "magnetic_order": "none"}, "run_times": {"this_property": ["Our DFT code, r²SCAN single point with Bader charges (19 atoms, 256 k-points): 20 s on 16 vCPUs (Intel Xeon)."]}}